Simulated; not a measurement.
{"formula": "SrIn4Sn", "space_group": "P6/mmm", "property": "relaxed structure and formation energy", "method": {"name": "r²SCAN", "program": "dft", "known_error": "On alloys and other crystals with few anions or none in our tests, it missed measured formation enthalpies by 0.05 eV per atom and volumes by 1.5% on average. Its competing phases and elements may have used any of our builds. Put on one zero, their energies agreed within 0.13 meV per atom in nine of ten, but about one magnetic run in fifty ended in another state."}, "notes": ["A learned potential took the relaxation's first steps, and DFT finished it. No distortion of lower symmetry was looked for, except any that an order of spins or orbitals brings, so the crystal may be unstable against one.", "The values with spin–orbit coupling rest on a further run, with no atom moved. All the others leave it out.", "The hull is built from a list of measured and predicted phases of these elements, in the same method. Most of those were relaxed by a learned potential and then loosely by DFT, which in a few left the potential's cell as it was.", "The states at the Fermi level are averaged over about 0.1 eV.", "The formation energy is relative to fcc Sr (ferromagnetic in r²SCAN, unlike the real metal; the moments lower that metal by about 8 meV per Sr atom), tetragonal In and grey Sn.", "Our list of phases has no other structure of this formula, so none was compared.", "r²SCAN puts grey tin, the reference for Sn, about 0.1 eV per atom too far below white tin, the metal (against the real difference in Mehl et al., arXiv:2010.07168). So a metal's formation energy can be about 0.1 eV too high for each Sn atom, as our fit to measured intermetallics also finds, with a wide scatter. That changes its energy above the hull only where elemental Sn is a competing phase."], "structure": {"cell": {"a": 5.211, "c": 7.099}, "sites": [["Sr", "1a", 0, 0, 0], ["In", "4h", "1/3", "2/3", 0.2741], ["Sn", "1b", 0, 0, 0.5]], "relaxed_in": "r²SCAN", "before_relaxation": {"source": "a calculated one from the Alexandria database", "space_group": "P6/mmm", "cell": {"a": 5.295, "c": 7.021}, "sites": [["Sr", "1a", 0, 0, 0], ["In", "4h", "1/3", "2/3", 0.2729], ["Sn", "1b", 0, 0, 0.5]]}}, "values": {"formation_energy_eV_per_atom": -0.276, "energy_above_hull_meV_per_atom": 63, "cohesive_energy_eV_per_atom": 2.72, "band_gap_eV": 0.0, "states_at_fermi_level_per_eV_per_atom": 0.38, "unenhanced_sommerfeld_coefficient_mJ_per_K2_per_mol_of_atoms": 0.89, "density_g_per_cm3": 6.62, "volume_Å3_per_atom": 27.83, "magnetic_order": "none", "formation_energy_with_spin_orbit_eV_per_atom": -0.278, "band_gap_with_spin_orbit_eV": 0.0, "states_at_fermi_level_with_spin_orbit_per_eV_per_atom": 0.38, "dimensions_of_bonding": 3, "is_polar": false, "nearest_neighbours_Å": {"In–In": 3.01, "In–Sn": 3.41, "Sr–Sn": 3.55}, "neighbours": {"Sr": "2 Sn at 3.55 Å and 12 In at 3.58 Å", "In": "4 In (3 at 3.01 and 1 at 3.21 Å), 3 Sn at 3.41 Å and 3 Sr at 3.58 Å", "Sn": "12 In at 3.41 Å and 2 Sr at 3.55 Å"}, "lowest_mixture_of_other_formulas": [{"formula": "SrIn4", "space_group": "I4/mmm", "share_of_atoms": 0.833, "formation_energy_eV_per_atom": -0.407, "structure_is_from": "the Materials Project"}, {"formula": "Sn", "share_of_atoms": 0.167}], "energy_above_that_mixture_meV_per_atom": 63}, "notes_on_the_results": {"notes": ["The relaxed crystal is itself among the listed phases, one from Alexandria.", "No moments survive from a start with parallel spins."]}, "run_times": {"relaxation_and_ground_state": ["The learned potential PET-MAD, first guess at the structure, which DFT may not use (6 atoms): 16 s on 4 vCPUs (Intel Xeon).", "r²SCAN single point, 4 runs (6 atoms): from 5 s (245 k-points, light settings) to 11 s (700 k-points) on 4 vCPUs (AMD EPYC), summing to 33 s.", "r²SCAN relaxation (6 atoms, 294 k-points, 5 steps): 16 s on 4 vCPUs (AMD EPYC).", "r²SCAN single point with band energies (6 atoms, 384 k-points, bands at 146 k-points): 15 s on 4 vCPUs (AMD EPYC).", "r²SCAN single point with density of states (6 atoms, 144 k-points, 1,152-point k-mesh for the density of states): 11 s on 4 vCPUs (AMD EPYC).", "r²SCAN+SOC single point with density of states (6 atoms, 144 k-points, 1,152-point k-mesh for the density of states): 12 s on 16 vCPUs (AMD EPYC).", "Together these used 9.3 vCPU-minutes."]}}